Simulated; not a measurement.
{"formula": "KSrTiBr6", "space_group": "Cc", "property": "relaxed structure and formation energy", "method": {"name": "r²SCAN+U+rVV10 (U = 1.4 eV on Ti)", "program": "dft", "known_error": "On oxides and halides with a U in our tests, it missed measured formation enthalpies by 0.03 eV per atom and volumes by 2% on average. Its competing phases and elements may have used any of our builds. Put on one zero, their energies agreed within 0.13 meV per atom in nine of ten, but about one magnetic run in fifty ended in another state."}, "notes": ["A learned potential took the relaxation's first steps, and DFT finished it. No distortion of lower symmetry was looked for, except any that an order of spins or orbitals brings, so the crystal may be unstable against one.", "The hull is built from a list of measured and predicted phases of these elements, in the same method. Most of those were relaxed by a learned potential and then loosely by DFT, which in a few left the potential's cell as it was.", "The energies of the metals with a U, and of O₂, F₂ and Cl₂, each have a shift that is fitted to measured formation enthalpies.", "A label such as Br1 counts that element's sites, in the structure's order.", "The formation energy is relative to bcc K, fcc Sr (ferromagnetic in r²SCAN+rVV10, unlike the real metal; the moments lower that metal by about 8 meV per Sr atom), Ti's fitted energy and solid Br₂.", "Our list of phases has no other structure of this formula, so none was compared.", "In our tests on five chlorides and bromides, the gap in r²SCAN with a U was up to 1.5 eV too narrow.", "r²SCAN+U+rVV10 can choose the wrong magnetic order, or give one to a crystal that really has none.", "A U can give moments to a compound with one d electron that really has none, as it does the metal SrVO₃, and VO₂, whose ions really pair.", "With a U, an order of the d orbitals can distort a crystal far more than it really does."], "caution": "Some of these results are doubtful; see the notes after them.", "values": {"formation_energy_eV_per_atom": -1.859, "energy_above_hull_meV_per_atom": 37, "band_gap_eV": 1.71, "gap_is_direct": true, "least_direct_gap_eV": 1.71, "density_g_per_cm3": 3.93, "volume_Å3_per_atom": 30.73, "magnetic_order": "ferromagnetic", "kind_of_order_is_decided_in_this_method": false, "net_moment_μB_per_formula_unit": 1.0, "dimensions_of_bonding": 3, "is_polar": true, "nearest_neighbours_Å": {"Ti–Br": 2.58, "Sr–Br": 3.08, "K–Br": 3.16}, "neighbours": {"K": "9 Br (3 at 3.16 to 3.18 and 6 at 3.62 to 3.85 Å) [3 more Br at 4.08 to 4.15 Å]", "Sr": "6 Br at 3.08 to 3.12 Å", "Ti": "6 Br at 2.58 to 2.63 Å [TiBr₆ octahedron, angles 86 to 95°]", "Br1, Br2 and Br3": "1 Ti at 2.59 to 2.63 Å, 1 Sr at 3.08 to 3.10 Å and 2 K at 3.62 to 3.85 Å", "Br4, Br5 and Br6": "1 Ti at 2.58 to 2.61 Å, 1 Sr at 3.10 to 3.12 Å and 1 K at 3.16 to 3.18 Å"}, "lowest_mixture_of_other_formulas": [{"formula": "KSr2Br5", "space_group": "P2_1/c", "share_of_atoms": 0.444, "formation_energy_eV_per_atom": -2.334, "structure_is_from": "the Materials Project"}, {"formula": "TiBr3", "space_group": "P-1", "share_of_atoms": 0.296, "formation_energy_eV_per_atom": -1.432, "structure_is_from": "the Materials Project"}, {"formula": "K3Ti2Br9", "space_group": "P2_1", "share_of_atoms": 0.259, "formation_energy_eV_per_atom": -1.679, "structure_is_by_analogy": true}], "energy_above_that_mixture_meV_per_atom": 37}, "structure": {"cell": {"a": 7.225, "b": 12.719, "c": 12.039, "beta": 90.29}, "sites": [["K", "4a", 0, 0.0008, 0], ["Sr", "4a", 0.0039, 0.3344, 0.3029], ["Ti", "4a", 0.0039, 0.3329, 0.8562], ["Br", "4a", 0.0899, 0.1644, 0.7415], ["Br", "4a", 0.2036, 0.4591, 0.7381], ["Br", "4a", 0.206, 0.1296, 0.2394], ["Br", "4a", 0.2797, 0.2856, 0.9836], ["Br", "4a", 0.295, 0.2788, 0.4853], ["Br", "4a", 0.4366, 0.0045, 0.4822]], "relaxed_in": "r²SCAN+U+rVV10 (U = 1.4 eV on Ti)", "before_relaxation": {"source": "a calculated one from the Alexandria database", "space_group": "P-31c", "cell": {"a": 7.467, "c": 13.922}, "sites": [["K", "2b", 0, 0, 0], ["Sr", "2c", "1/3", "2/3", 0.25], ["Ti", "2d", "2/3", "1/3", 0.25], ["Br", "12i", 0.0453, 0.388, 0.6397]]}}, "notes_on_the_results": {"notes": ["The crystal's relaxation moved far from the starting structure.", "The crystal's relaxation began in space group P-31c with 18 atoms in the primitive cell, and didn't keep that symmetry.", "Through its 6 Br, Sr shares edges with 3 Ti. Through its 6 Br, Ti shares edges with 3 Sr. That count leaves out K.", "The magnetic order is undecided, since the lowest states are too close to rank with confidence. The spins lie 7.2 Å or more apart and hardly couple, so they would be paramagnetic at all but the lowest temperatures.", "The gap depends on the order: in r²SCAN+U+rVV10 and on the same k-points, another state, with opposed spins and no net moment, has a gap that is 0.06 eV wider.", "Occupations of the d shells' natural orbitals, out of 1 for each spin, with U = 1.4 eV on Ti: Ti, majority 0.99, 0.29, 0.26, 0.10 × 2 and minority 0.24, 0.23, 0.09, 0.08, 0.06.", "The electrons with a U may settle in several states, and this is the lowest that a search found in this cell. The orbitals with a U have less symmetry than the starting structure, and the atoms were free to follow.", "The band gap is direct, at the zone-boundary point k = (0, 1, 0). Both edges of the gap belong to the majority spin. Here k is in the reciprocal axes of the conventional cell."]}, "run_times": {"relaxation_and_ground_state": ["The learned potential PET-MAD, first guess at the structure, which DFT may not use (18 atoms): 17 s on 4 vCPUs (AMD EPYC).", "r²SCAN+U+rVV10 single point (18 atoms, 18 k-points, spin-polarised): 46 s on 4 vCPUs (Intel Xeon).", "r²SCAN+U+rVV10 search for the lowest filling of the orbitals, 3 runs (18 atoms, spin-polarised, light settings): from 46 s to 15 min (both of those: 4 k-points) on 4 vCPUs (Intel Xeon), summing to 28 min.", "r²SCAN+U+rVV10 single point, 9 runs (18 atoms): from 21 s to 82 s (both of those: 18 k-points, spin-polarised) on 4 vCPUs (Intel Xeon), summing to 6.3 min.", "r²SCAN+U+rVV10 single point, 22 runs (spin-polarised): from 10 s (18 atoms, 18 k-points, light settings) to 3.1 min (36 atoms, 24 k-points, light settings) on 16 vCPUs (Intel Xeon), summing to 20 min.", "r²SCAN+U+rVV10 relaxation, 7 runs (18 atoms, spin-polarised): from 21 s (18 k-points, 4 steps) to 2.3 min (18 k-points, 16 steps) on 16 vCPUs, summing to 7.4 min.", "r²SCAN+U+rVV10 single point with band energies, 2 runs (18 atoms, 80 k-points, spin-polarised): 39 s (bands at 5 k-points) and 74 s (bands at 45 k-points) on 16 vCPUs (Intel Xeon).", "Together these used 10 vCPU-hours."]}}